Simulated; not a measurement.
{"formula": "HfTi2Ni3PdAs4", "space_group": "Pm", "property": "Seebeck coefficient against doping and temperature", "of": {"carriers": "electrons"}, "method": {"name": "Boltzmann equation at a constant relaxation time, on HSE06's bands with spin–orbit coupling, as our own script fitted them to its levels and r²SCAN's", "program": "The DFT code and BoltzTraP2 26.3.1", "known_error": "In our tests on five undoped semimetals at 300 K, it had the wrong sign in two, and missed the measured coefficients by 8 to 79 μV/K, while it gave another, Fe₂VAl, a false gap of about 1 eV. In later tests with the DFT code on ScAs and WSi₂, whose bands overlap by over 1 eV, it had the right signs, and missed their small coefficients by up to 7 μV/K. Our only test on a doped crystal whose bands overlap by over 0.1 eV in r²SCAN was Cu₃SbSe₄, which is really a semiconductor, and there it missed measured coefficients by up to 370 μV/K."}, "notes": ["BoltzTraP2 interpolated the bands from 642 k-points that symmetry leaves distinct, and misses further points near the edges by about 3 meV.", "Each mass is that of one parabolic band with as many electrons and the same conductivity or Seebeck coefficient. Those are of the electrons alone, and count the undoped crystal's own among them.", "The values without an axis are for grains of all orientations side by side. In so low a symmetry the axes are the conductivity's principal ones, which are found anew at each doping and temperature.", "While one sign of carrier conducts, the coefficient depends on how the relaxation time changes with energy, and not on its length. The second set of values has scattering in proportion to the density of states, which in doped crystals missed measurements by more, nearly always falling short, and sometimes had the wrong sign. Among undoped semimetals it had the measured sign in CoSi, NbP, NbAs, TaAs and ScAs, but on r²SCAN's bands not in Fe₂VAl.", "Doping only moves the Fermi level in the static crystal's bands, which is crude at 10²¹ per cm³. Phonon drag and polarons are left out, and whether the crystal can be so doped or so heated isn't calculated."], "caution": "Some of these results are doubtful; see the notes after them.", "structure": {"cell": {"a": 6.318, "b": 3.748, "c": 7.221, "beta": 90.35}, "sites": [["Hf", "1a", 0, 0, 0], ["Ti", "1b", 0.0697, 0.5, 0.3839], ["Ti", "1b", 0.5541, 0.5, 0.5006], ["Ni", "1a", 0.3763, 0, 0.2559], ["Ni", "1a", 0.9141, 0, 0.6321], ["Ni", "1b", 0.1593, 0.5, 0.7481], ["Pd", "1b", 0.6764, 0.5, 0.1197], ["As", "1a", 0.2887, 0, 0.582], ["As", "1a", 0.7786, 0, 0.3329], ["As", "1b", 0.2882, 0.5, 0.0682], ["As", "1b", 0.7701, 0.5, 0.7886]], "relaxed_in": "r²SCAN", "starting_structure": "a calculated one from the Open Quantum Materials Database"}, "values": {"net_doping_per_cm3": [1e+18, 1e+19, 1e+20, 1e+21], "seebeck_coefficient_microvolt_per_K": {"300 K": [-13, -13, -17, -34], "600 K": [-15, -16, -25, -57], "900 K": [-9, -10, -17, -58]}, "seebeck_coefficient_with_scattering_by_density_of_states_microvolt_per_K": {"300 K": [5, 5, 13, 22], "600 K": [9, 9, 13, 38], "900 K": [15, 15, 18, 38]}, "seebeck_coefficient_by_axis_microvolt_per_K": {"best conducting": {"300 K": [-10, -10, -10, -26], "600 K": [3, 2, -6, -38], "900 K": [23, 22, 15, -29]}, "second": {"300 K": [-26, -27, -40, -42], "600 K": [-49, -50, -61, -79], "900 K": [-59, -60, -68, -91]}, "third": {"300 K": [-5, -5, -7, -36], "600 K": [-24, -25, -31, -68], "900 K": [-43, -44, -48, -80]}}, "conductivity_over_relaxation_time_1e18_per_ohm_m_s": {"300 K": [18, 18, 19, 32], "600 K": [20, 20, 20, 30], "900 K": [23, 23, 23, 29]}, "conductivity_over_relaxation_time_by_axis_1e18_per_ohm_m_s": {"best conducting": {"300 K": [31, 32, 33, 44], "600 K": [34, 34, 34, 43], "900 K": [40, 40, 40, 43]}, "second": {"300 K": [12, 12, 14, 35], "600 K": [15, 15, 16, 31], "900 K": [17, 18, 18, 28]}, "third": {"300 K": [9.6, 9.6, 9.7, 16], "600 K": [10, 10, 11, 16], "900 K": [11, 11, 12, 16]}}, "undoped_seebeck_coefficient_microvolt_per_K": {"300 K": -13, "600 K": -14, "900 K": -9}, "undoped_seebeck_coefficient_with_scattering_by_density_of_states_microvolt_per_K": {"300 K": 4, "600 K": 9, "900 K": 15}, "undoped_seebeck_coefficient_by_axis_microvolt_per_K": {"best conducting": {"300 K": -10, "600 K": 3, "900 K": 23}, "second": {"300 K": -26, "600 K": -49, "900 K": -59}, "third": {"300 K": -5, "600 K": -24, "900 K": -43}}, "undoped_conductivity_over_relaxation_time_1e18_per_ohm_m_s": {"300 K": 18, "600 K": 20, "900 K": 23}, "undoped_conductivity_over_relaxation_time_by_axis_1e18_per_ohm_m_s": {"best conducting": {"300 K": 31, "600 K": 34, "900 K": 40}, "second": {"300 K": 12, "600 K": 15, "900 K": 17}, "third": {"300 K": 9.6, "600 K": 10, "900 K": 11}}, "undoped_carriers_of_each_sign_per_cm3": {"300 K": 1.3e+20, "600 K": 2e+20, "900 K": 3.4e+20}, "fermi_level_above_the_conduction_band_bottom_eV": {"300 K": [0.13, 0.13, 0.16, 0.29], "600 K": [0.12, 0.12, 0.14, 0.26], "900 K": [0.1, 0.1, 0.12, 0.23]}, "conductivity_mass_in_electron_masses": {"300 K": [0.36, 0.36, 0.41, 0.9], "600 K": [0.54, 0.54, 0.58, 1.0], "900 K": [0.85, 0.85, 0.89, 1.3]}, "seebeck_mass_in_electron_masses": {"300 K": [0.66, 0.67, 0.68, 1.2], "600 K": [0.87, 0.87, 0.91, 1.3], "900 K": [1.1, 1.1, 1.2, 1.4]}, "highest_power_factor_over_relaxation_time_1e10_W_per_m_K2_s": {"300 K": 3.6, "600 K": 9.8, "900 K": 9.8}, "doping_at_that_power_factor_per_cm3": {"300 K": 1e+21, "600 K": 1e+21, "900 K": 1e+21}, "seebeck_coefficient_at_that_power_factor_microvolt_per_K": {"300 K": -34, "600 K": -57, "900 K": -58}, "overlap_of_these_bands_eV": 0.26}, "ground_state": {"method": "r²SCAN", "program": "dft", "energy_above_hull_meV_per_atom": 12, "magnetic_order": "none"}, "notes_on_the_results": {"notes": ["The bands are r²SCAN's, corrected by a fit to HSE06's own levels at 57 k-points. Near the edges the fit misses a point that is left out of it by about 17 meV, on average.", "The bands have an overlap of 0.26 eV, against an overlap of 0.20 eV in r²SCAN with spin–orbit coupling. A narrow gap or an overlap can change much with the method, and these results with it.", "Within 0.3 eV of their bottom, the conduction bands have minima at a point near k = (0.13, 0, 0.47) (2 valleys, in one spin–orbit branch), at a point near k = (0.17, 0, 0.48) (2 valleys, in one spin–orbit branch, 0.02 eV higher) and at a point near k = (0, 0.14, 0.5) (2 valleys, in one spin–orbit branch, 0.20 eV higher). Here k is in the reciprocal axes of the conventional cell. Valleys with a barrier of under 15 meV between them count as one. Where the coupling parts the spins, a valley that is named for a point may lie beside it.", "If the real crystal has a gap, even HSE06 may leave it too narrow or closed, since the structure was relaxed without one, which can move the bonds that set it.", "The undoped crystal's own electrons and holes change the coefficient by 10 μV/K or more up to 10²⁰ per cm³ at 300 K, up to 10²¹ at 600 K and up to 10²¹ at 900 K, and the second set's often at heavier doping and lower temperature too. Those values hang on the overlap, and on giving electrons and holes the same relaxation time.", "The undoped values hang on the overlap, and the coefficient above all on the assumption that electrons and holes have the same relaxation time. At 300, 600 and 900 K the two sets disagree even in its sign, so the bands alone don't settle it.", "The highest power factor is sought among the dopings of 10¹⁷ to 10²¹ per cm³ that give the coefficient the carriers' own sign, and leave the Fermi level within 0.5 eV of the overlap. At 300, 600 and 900 K it is still rising at one of those limits. At 300, 600 and 900 K its coefficient is under 100 μV/K in size, so the carriers' own conduction of heat would leave a poor thermoelectric."]}, "run_times": {"this_property": ["r²SCAN+SOC single point with band energies, 14 runs (11 atoms, 288 k-points): from 64 s (bands at 68 k-points) to 2.8 min (bands at 70 k-points) on 16 vCPUs, summing to 29 min.", "Gaussian-process model of a hybrid's correction to the bands, 4 runs: 4 to 7 s each on 4 vCPUs (Intel Xeon), summing to 20 s.", "HSE06+SOC single point with band energies, 7 runs (11 atoms, 45 k-points, bands at 6 k-points, light settings): 95 s to 4.8 min each on 32 vCPUs, summing to 22 min.", "BoltzTraP2, band interpolation and Boltzmann transport (11 atoms, 20 bands, 642 irreducible k-points): 38 s on 4 vCPUs (Intel Xeon).", "BoltzTraP2, band interpolation and search for valleys (11 atoms, 20 bands, 642 irreducible k-points): 25 s on 4 vCPUs (Intel Xeon).", "Together these used 20 vCPU-hours."]}}